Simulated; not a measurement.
{"formula": "AlWO4", "space_group": "P2_1/c", "property": "band gap and magnetic moments under pressure", "method": {"name": "r²SCAN+U (U = 3 eV on W), from cells of slightly less and more volume with the shape and atoms relaxed, at 0 K", "program": "dft", "known_error": "In our tests of r²SCAN on nine mostly stiff crystals without moments, the gap's dE/d ln V was on average 1.0 eV from the measured one and its dE/dP 7 meV per GPa, though a soft crystal's error per GPa can be many times that, and those tests say nothing of a magnet's slopes."}, "notes": ["The slopes leave out spin–orbit coupling, which can change them.", "The remaining notes are on the crystal's structure and ground state.", "The gap in r²SCAN+U may be too narrow, but a U on Mo or W can also open a gap in a crystal that is really a metal.", "The magnetic orders were compared without spin–orbit coupling, which is strong on W, and can change which is lowest.", "r²SCAN+U can choose the wrong magnetic order, or give one to a crystal that really has none.", "A U can give moments to a compound with one d electron that really has none, as it does the metal SrVO₃, and VO₂, whose ions really pair."], "caution": "The crystal's structure or ground state is in some doubt; see the notes after the results.", "values": {"gap_slope_with_pressure_meV_per_GPa": -6.1, "gap_slope_with_log_volume_eV": 1.47, "least_direct_gap_slope_with_log_volume_eV": 2.53, "log_moment_slope_with_log_volume": 0.27, "hydrostatic_bulk_modulus_GPa": 241}, "structure": {"cell": {"a": 5.405, "b": 4.499, "c": 5.431, "beta": 112.84}, "sites": [["Al", "2a", 0, 0, 0], ["W", "2d", 0.5, 0, 0.5], ["O", "4e", 0.1468, 0.197, 0.3392], ["O", "4e", 0.3404, 0.6929, 0.64]], "relaxed_in": "r²SCAN+U (U = 3 eV on W)", "starting_structure": "a calculated one from the Alexandria database"}, "ground_state": {"method": "r²SCAN+U", "program": "dft", "energy_above_hull_meV_per_atom": 51, "band_gap_eV": 0.96, "band_gap_with_spin_orbit_eV": 0.96, "magnetic_order": "antiferromagnetic"}, "notes_on_the_results": {"notes": ["With 2% less and more volume (steps of 0.02 in ln V), and the shape and atoms relaxed, in the same magnetic order, the pressure changes by +5.03 and −4.59 GPa, which is a bulk modulus of 241 GPa. Each 1% of volume changes a by 0.37%, b by 0.37% and c by 0.33%, and the angles too.", "The r²SCAN+U gap changes by −28 meV when squeezed and by +30 meV when stretched, so dE/d ln V is 1.47 eV and dE/dP is −6.1 meV per GPa.", "The least direct gap changes by −51 meV when squeezed and by +50 meV when stretched, so its dE/d ln V is 2.53 eV and its dE/dP is −10.5 meV per GPa.", "The integral of the spin density's size, which is 0.19 μB per atom, changes by −0.53% when squeezed and by +0.54% when stretched, so d ln m/d ln V is 0.27.", "The remaining notes are on the crystal's structure and ground state.", "The crystal lies 51 meV per atom above another structure of this formula, a measured one (COD 1544388) in space group C2/m."]}, "run_times": {"this_property": ["r²SCAN+U relaxation in a fixed cell, 7 runs (24 atoms, 168 k-points, spin-polarised): from 28 s to 40 s (both of those: 3 steps) on 16 vCPUs (AMD EPYC), summing to 3.9 min.", "r²SCAN+U single point with band energies, 3 runs (24 atoms, 168 k-points, bands at 90 k-points, spin-polarised): 26 to 28 s each on 16 vCPUs (AMD EPYC), summing to 82 s.", "Together these used 85 vCPU-minutes."]}}